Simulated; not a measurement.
{"formula": "LaNiO2(O2)", "space_group": "P-1", "property": "orbital make-up of the electronic states", "method": {"name": "r²SCAN+U (U = 2.4 eV on Ni), with Löwdin's projections of the states", "program": "our DFT code", "known_error": "In our tests on eleven compounds of Cr to Ni, VASP's U, which acts on other orbitals than our DFT code's, gave the d states 1 to 9 points more of the valence edge, in one made the lowest empty state another band's, and moved the d states' centre up by up to 0.4 eV and the anion's p down by up to 0.6 in the five where those were compared, while another choice of orbitals often changes a share by 10 to 60% of itself."}, "notes": ["Our DFT code projects the states on free atoms' orbitals, made orthogonal by Löwdin's method, and our own script averages over energy, so counts and shares are approximate.", "A shell's centre is the mean energy of the middle 80% of its filled states, over all its element's atoms, and its marks are the means around their 10% and 90% points. Its count includes its share of the bonds, so a formally empty shell has one too.", "What a shell has below the lowest energy that is counted, as in the 2s bands of N, O and F, is left out, so its count can be short.", "Energies are from the valence-band top, and states are counted down to −12 eV. A shell may have gaps between its marks, so its centre is a mean and needn't be a level. Weight in a distant band can pull a mark far out, and the centre too.", "The U lowers the filled states of the shell that it acts on and raises the empty ones, so these figures depend on its size.", "The shares of the highest filled and the lowest empty state are means over any states that are degenerate with them. Those within 0.3 eV can differ, since a flatter band nearby can outweigh that state.", "The rest of the states lies in shells that aren't named, such as most elements' outer s, or in no orbital, as between the atoms. Most metals' empty p shells aren't projected on, so their neighbours' counts and shares take in part of that weight.", "The d shell of La is wide enough to take in part of the neighbours' states, so its weight in the filled states can be too high.", "The f shell of La is empty in the free atom, so its count is mixed in from other states, and its weight in the filled states depends much on the projection.", "The remaining notes are on the crystal's structure and ground state.", "In our tests on oxides, the gap in r²SCAN with a U missed measured ones by 0.5 eV on average, and was about as often too wide as too narrow.", "r²SCAN+U can choose the wrong magnetic order, or give one to a crystal that really has none."], "caution": "The crystal's structure or ground state is in some doubt; see the notes after the results.", "values": {"filled_shells": {"La 5d": {"electrons_per_atom": 1.0, "centre_eV": -3.05, "lower_mark_eV": -5.8, "upper_mark_eV": -1.1}, "La 4f": {"electrons_per_atom": 0.2, "centre_eV": -1.86, "lower_mark_eV": -4.3, "upper_mark_eV": -0.6}, "Ni 3d": {"electrons_per_atom": 8.0, "centre_eV": -3.91, "lower_mark_eV": -6.0, "upper_mark_eV": -1.8}, "O 2p": {"electrons_per_atom": 4.6, "centre_eV": -3.13, "lower_mark_eV": -6.5, "upper_mark_eV": -0.7}}, "shares_within_0.3_eV_of_the_valence_band_top_percent": {"O 2p": 92, "Ni 3d": 4, "La 4f": 2, "La 5d": 1, "the rest": 2}, "shares_within_0.3_eV_of_the_conduction_band_bottom_percent": {"Ni 3d": 58, "O 2p": 34, "La 5d": 3, "La 4f": 1, "the rest": 3}, "shares_of_the_highest_filled_state_percent": {"O 2p": 92, "Ni 3d": 4, "La 4f": 2, "the rest": 2}, "shares_of_the_lowest_empty_state_percent": {"Ni 3d": 52, "O 2p": 38, "La 5d": 5, "La 4f": 1, "the rest": 4}}, "structure": {"cell": {"a": 3.977, "b": 4.021, "c": 5.732, "alpha": 72.42, "beta": 74.47, "gamma": 63.64}, "sites": [["La", "1a", 0, 0, 0], ["Ni", "1h", 0.5, 0.5, 0.5], ["O", "2i", 0.0032, 0.1676, 0.5211], ["O", "2i", 0.382, 0.3886, 0.8322]], "relaxed_in": "r²SCAN+U (U = 2.4 eV on Ni)", "starting_structure": "a calculated one from the Alexandria database"}, "ground_state": {"method": "r²SCAN+U", "program": "our DFT code", "energy_above_hull_meV_per_atom": 169, "magnetic_order": "antiferromagnetic"}, "notes_on_the_results": {"notes": ["The remaining notes are on the crystal's structure and ground state.", "The electrons with a U may settle in several states, and this is the lowest that a search found in this cell."]}, "run_times": {"this_property": ["Our DFT code, r²SCAN+U single point with density of states (12 atoms, 140 k-points, 1,386-point k-mesh for the density of states, spin-polarised): 46 s on 16 vCPUs (AMD EPYC)."]}}